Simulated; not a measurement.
{"material": "amorphous B₀.₅Ga₀.₅O₀.₉₁N₀.₃₉ on Ge", "family": "amorphous insulators on silicon, germanium and other cubic channels", "design": {"channel": "Ge", "host": "B", "guest": "Ga", "share": 0.5, "nitrogen": 0.3}, "what": "one periodic stack of amorphous B₀.₅Ga₀.₅O₀.₉₁N₀.₃₉ and Ge(001), with two interfaces", "formula": "Ga36B36Ge88N32O76", "method": "A stack is periodic, with two abrupt interfaces on Ge(001), and has no native oxide, interlayer, hydrogen or fixed charge. The insulator has just enough extra anions to take the electrons of the faces' cut bonds. The insulator was melted and quenched between the faces by the learned potential PET-MAD, with every mass set to 25 u, under restraints that keep the channel whole, its back bonds free of anions, the anions apart and the film unpolarised. Then r²SCAN relaxed it for up to about eight steps at one k-point, with the channel's inner planes held, and lined up the two sides by the potentials at their atoms. The insulator's edges are medians over 6 cells of the glass alone, which PET-MAD quenched and r²SCAN relaxed. They are from PBE0 with 1/ε∞ of exact exchange, in one snapshot of PET-MAD's zero-point and 300 K vibrations. The channel's edges are HSE06's at r²SCAN's lattice, with the valence edge raised as spin–orbit coupling raises r²SCAN's. The code is our DFT code, but for the channel's lattice and spin–orbit shift and the glass's ε∞, which are VASP's.", "check_against_measurements": {"summary": "This method failed its check, against internal photoemission from one group on 12 channels and photoemission from seven groups on silicon. Between channels, a change in the insulator's conduction edge over the channel's valence edge was 0.68 eV off (root mean square), where 0.5 was allowed and predicting no change gives 0.70. A change of insulator was 0.69 eV off for electrons, against 0.64, and 0.87 for holes, against 0.92. Without silica, both were about twice as far off as predicting no change. Against internal photoemission, the conduction edges of insulators other than silica lay 0.5 eV too low on silicon, on average, and 0.5 eV too high on germanium. Barriers for holes were 0.7 eV too high on average, and Al₂O₃'s and HfO₂'s on silicon 0.9 to 2.3 eV too high. Nine of the alloy channels weren't compared, SiGe among them. The channel's gap, which the barrier for electrons subtracts, is unchecked, as are the density, the permittivity and the bonds.", "properties": {}}, "caveats": ["The potential feels no long-range field, and it sets where the ions near the interface end up, and so the interface's dipole. Melting eight pairs again in r²SCAN moved their mean barriers by up to 0.7 eV, and the standard errors leave that out.", "A stack has a gap if r²SCAN gives it over 0.3 eV at its one k-point. The others are averaged in, and the mean is unsound if they are the majority.", "By our own rule, a cell is partly crystallised if its cations' strongest Bragg peak is over half a perfect crystal's. Glassy ones have 0.15 to 0.4 of it, and some lie between.", "The hybrid's gaps of these glasses can miss those of real films by about 2 eV either way. Silica's is 9.9 eV against a measured 8.9 (Afanas'ev and Stesmans, 2000)."], "this_stack": {"electron_barrier_ev": 2.786, "hole_barrier_ev": 2.058, "r2scan_gap_at_one_k_point_ev": 0.012}, "mean_of_all_stacks": {"electron_barrier_ev": 2.144, "hole_barrier_ev": 2.695, "percent_with_a_gap": 50.0}, "partly_crystallised": false, "strongest_bragg_peak_of_the_cations": 0.142, "mean_atom_of_the_channel_faces": {"bonds_to_insulator_anions": 1.75, "bonds_to_insulator_cations": 0.0, "bonds_along_the_face": 0.25, "share_with_under_four_bonds": 0.0}, "largest_force_left_ev_angstrom": 0.06, "quench_ps": 14.7, "structure_from_learned_potential": {"lattice_angstrom": [[11.361, 0.0, 0.0], [0.0, 11.361, 0.0], [0.0, 0.0, 32.679]], "sites_fractional": [["Ge", 0.9705, 0.0035, 0.4322], ["Ge", 0.3057, 0.3138, 0.4327], ["Ge", 0.0086, 0.5272, 0.4366], ["Ge", 0.3067, 0.8095, 0.4395], ["Ge", 0.5112, 0.0143, 0.4334], ["Ge", 0.7215, 0.2094, 0.4371], ["Ge", 0.4624, 0.4691, 0.4258], ["Ge", 0.7506, 0.8008, 0.4351], ["Ge", 0.1266, 0.3822, 0.3948], ["Ge", 0.3769, 0.14, 0.393], ["Ge", 0.1354, 0.8926, 0.3972], ["Ge", 0.3728, 0.6409, 0.3924], ["Ge", 0.6273, 0.3689, 0.3926], ["Ge", 0.863, 0.1285, 0.3859], ["Ge", 0.6216, 0.8919, 0.385], ["Ge", 0.8661, 0.641, 0.3955], ["Ge", 0.0032, 0.255, 0.3494], ["Ge", 0.2535, 0.0093, 0.3495], ["Ge", 0.0064, 0.7566, 0.3517], ["Ge", 0.2485, 0.5078, 0.3488], ["Ge", 0.5046, 0.2506, 0.3469], ["Ge", 0.7514, 0.0026, 0.3429], ["Ge", 0.5028, 0.7515, 0.3472], ["Ge", 0.753, 0.5028, 0.3507], ["Ge", 0.125, 0.125, 0.3042], ["Ge", 0.375, 0.375, 0.3042], ["Ge", 0.125, 0.625, 0.3042], ["Ge", 0.375, 0.875, 0.3042], ["Ge", 0.625, 0.125, 0.3042], ["Ge", 0.875, 0.375, 0.3042], ["Ge", 0.625, 0.625, 0.3042], ["Ge", 0.875, 0.875, 0.3042], ["Ge", 0.0, 0.0, 0.2607], ["Ge", 0.25, 0.25, 0.2607], ["Ge", 0.0, 0.5, 0.2607], ["Ge", 0.25, 0.75, 0.2607], ["Ge", 0.5, 0.0, 0.2607], ["Ge", 0.75, 0.25, 0.2607], ["Ge", 0.5, 0.5, 0.2607], ["Ge", 0.75, 0.75, 0.2607], ["Ge", 0.125, 0.375, 0.2173], ["Ge", 0.375, 0.125, 0.2173], ["Ge", 0.125, 0.875, 0.2173], ["Ge", 0.375, 0.625, 0.2173], ["Ge", 0.625, 0.375, 0.2173], ["Ge", 0.875, 0.125, 0.2173], ["Ge", 0.625, 0.875, 0.2173], ["Ge", 0.875, 0.625, 0.2173], ["Ge", 0.0, 0.25, 0.1738], ["Ge", 0.25, 0.0, 0.1738], ["Ge", 0.0, 0.75, 0.1738], ["Ge", 0.25, 0.5, 0.1738], ["Ge", 0.5, 0.25, 0.1738], ["Ge", 0.75, 0.0, 0.1738], ["Ge", 0.5, 0.75, 0.1738], ["Ge", 0.75, 0.5, 0.1738], ["Ge", 0.125, 0.125, 0.1304], ["Ge", 0.375, 0.375, 0.1304], ["Ge", 0.125, 0.625, 0.1304], ["Ge", 0.375, 0.875, 0.1304], ["Ge", 0.625, 0.125, 0.1304], ["Ge", 0.875, 0.375, 0.1304], ["Ge", 0.625, 0.625, 0.1304], ["Ge", 0.875, 0.875, 0.1304], ["Ge", 0.0098, 0.9904, 0.0849], ["Ge", 0.249, 0.2486, 0.0828], ["Ge", 0.9968, 0.499, 0.0854], ["Ge", 0.2562, 0.7433, 0.091], ["Ge", 0.5079, 0.9956, 0.0882], ["Ge", 0.7618, 0.2458, 0.0856], ["Ge", 0.506, 0.4927, 0.087], ["Ge", 0.7597, 0.7497, 0.0849], ["Ge", 0.1156, 0.3765, 0.0385], ["Ge", 0.3841, 0.1106, 0.0439], ["Ge", 0.1409, 0.8557, 0.0445], ["Ge", 0.3777, 0.623, 0.048], ["Ge", 0.6493, 0.3864, 0.0434], ["Ge", 0.8925, 0.1209, 0.0415], ["Ge", 0.6394, 0.8835, 0.0432], ["Ge", 0.8811, 0.6257, 0.0382], ["Ge", 0.9824, 0.2552, 0.9904], ["Ge", 0.2957, 0.9496, 0.0022], ["Ge", 0.0619, 0.6996, 0.9982], ["Ge", 0.2246, 0.5371, 0.0034], ["Ge", 0.5307, 0.2354, 0.0096], ["Ge", 0.7559, 0.0189, 0.9953], ["Ge", 0.5063, 0.7529, 0.0076], ["Ge", 0.7075, 0.5569, 0.993], ["O", 0.2777, 0.1934, 0.5482], ["O", 0.3647, 0.727, 0.7673], ["N", 0.3664, 0.5455, 0.8585], ["B", 0.1448, 0.7978, 0.8243], ["O", 0.5356, 0.956, 0.5407], ["Ga", 0.7741, 0.6223, 0.9014], ["N", 0.1953, 0.183, 0.6497], ["Ga", 0.0277, 0.4205, 0.5314], ["O", 0.8227, 0.5106, 0.7064], ["N", 0.2122, 0.5059, 0.7792], ["O", 0.5575, 0.1833, 0.5499], ["Ga", 0.292, 0.0763, 0.7303], ["N", 0.8282, 0.9656, 0.9475], ["B", 0.1644, 0.6648, 0.4853], ["O", 0.0017, 0.2614, 0.517], ["N", 0.1834, 0.827, 0.5776], ["O", 0.6022, 0.0429, 0.7444], ["Ga", 0.4561, 0.5842, 0.5693], ["O", 0.1296, 0.8308, 0.7851], ["O", 0.6959, 0.5666, 0.5012], ["B", 0.6756, 0.7909, 0.7827], ["B", 0.7543, 0.4161, 0.7055], ["Ga", 0.3223, 0.3842, 0.8747], ["Ga", 0.0835, 0.0955, 0.5188], ["Ga", 0.2436, 0.1878, 0.8182], ["Ga", 0.0497, 0.7135, 0.562], ["O", 0.7934, 0.008, 0.541], ["O", 0.4733, 0.5153, 0.6544], ["Ga", 0.8388, 0.5922, 0.5229], ["B", 0.2953, 0.7719, 0.587], ["Ga", 0.1906, 0.5382, 0.6021], ["O", 0.7066, 0.4038, 0.5787], ["O", 0.328, 0.9111, 0.7277], ["Ga", 0.4445, 0.8774, 0.7676], ["B", 0.1564, 0.2478, 0.9202], ["O", 0.423, 0.341, 0.9911], ["B", 0.5845, 0.7692, 0.9054], ["Ga", 0.8997, 0.5559, 0.8125], ["B", 0.7737, 0.8644, 0.9266], ["N", 0.8328, 0.3048, 0.967], ["B", 0.7761, 0.0509, 0.8539], ["O", 0.7875, 0.0528, 0.8116], ["B", 0.5563, 0.3565, 0.9063], ["O", 0.3791, 0.1254, 0.6854], ["O", 0.6277, 0.4255, 0.6959], ["B", 0.6541, 0.5825, 0.789], ["O", 0.0566, 0.6165, 0.6048], ["Ga", 0.566, 0.3275, 0.5791], ["Ga", 0.228, 0.7879, 0.7407], ["O", 0.9117, 0.5999, 0.8699], ["O", 0.1201, 0.6038, 0.8962], ["O", 0.5804, 0.8599, 0.6315], ["O", 0.5388, 0.5593, 0.802], ["O", 0.1283, 0.0471, 0.7211], ["O", 0.653, 0.857, 0.9248], ["O", 0.119, 0.6231, 0.52], ["N", 0.9021, 0.7381, 0.5373], ["N", 0.8826, 0.0289, 0.8764], ["N", 0.2985, 0.2928, 0.4864], ["B", 0.2717, 0.1826, 0.5064], ["N", 0.2673, 0.4561, 0.6414], ["B", 0.3711, 0.4557, 0.6655], ["O", 0.9783, 0.4366, 0.9399], ["Ga", 0.0645, 0.1055, 0.671], ["N", 0.6287, 0.6713, 0.8836], ["O", 0.1317, 0.623, 0.4468], ["N", 0.2203, 0.1413, 0.9085], ["O", 0.8922, 0.4727, 0.5597], ["O", 0.4647, 0.7887, 0.9063], ["Ga", 0.1809, 0.3373, 0.6659], ["O", 0.5067, 0.6642, 0.5158], ["O", 0.2213, 0.0843, 0.4895], ["Ga", 0.5126, 0.291, 0.706], ["O", 0.8853, 0.8798, 0.4523], ["B", 0.9017, 0.2514, 0.7127], ["Ga", 0.0384, 0.0107, 0.8572], ["Ga", 0.0371, 0.0921, 0.7664], ["N", 0.6203, 0.0632, 0.6192], ["O", 0.353, 0.0802, 0.6138], ["O", 0.4338, 0.0954, 0.9167], ["O", 0.7426, 0.5202, 0.8083], ["N", 0.5927, 0.6529, 0.9779], ["B", 0.5077, 0.7878, 0.6096], ["B", 0.3135, 0.1301, 0.6489], ["Ga", 0.7516, 0.654, 0.7116], ["N", 0.4349, 0.8901, 0.4596], ["O", 0.1679, 0.4232, 0.5586], ["O", 0.1219, 0.4108, 0.7135], ["B", 0.5143, 0.1125, 0.7619], ["O", 0.8221, 0.2626, 0.476], ["O", 0.983, 0.978, 0.6473], ["Ga", 0.3342, 0.6085, 0.8034], ["N", 0.0437, 0.0071, 0.5648], ["O", 0.1932, 0.0035, 0.968], ["B", 0.8966, 0.2563, 0.6335], ["B", 0.603, 0.1629, 0.6438], ["O", 0.6068, 0.4069, 0.8705], ["O", 0.361, 0.2092, 0.8591], ["N", 0.4396, 0.3732, 0.9174], ["O", 0.0636, 0.8356, 0.8551], ["N", 0.3759, 0.3812, 0.7018], ["Ga", 0.3132, 0.3543, 0.5424], ["O", 0.3927, 0.8307, 0.6009], ["O", 0.5505, 0.2651, 0.632], ["O", 0.7809, 0.917, 0.6215], ["Ga", 0.0089, 0.7298, 0.8981], ["B", 0.5788, 0.5285, 0.6747], ["B", 0.1244, 0.9271, 0.5747], ["Ga", 0.5925, 0.1111, 0.9157], ["Ga", 0.271, 0.6553, 0.888], ["O", 0.8741, 0.3732, 0.6235], ["N", 0.6556, 0.1454, 0.9723], ["Ga", 0.5349, 0.5618, 0.8581], ["N", 0.7751, 0.5118, 0.9447], ["O", 0.9487, 0.4939, 0.4859], ["O", 0.5179, 0.4944, 0.4753], ["B", 0.8198, 0.4114, 0.5883], ["O", 0.0416, 0.0081, 0.9186], ["O", 0.223, 0.3525, 0.8281], ["O", 0.0253, 0.7634, 0.9523], ["O", 0.8401, 0.779, 0.9082], ["B", 0.5791, 0.5771, 0.4971], ["N", 0.9731, 0.6304, 0.7695], ["B", 0.1397, 0.0788, 0.9405], ["Ga", 0.8937, 0.0245, 0.5944], ["O", 0.7913, 0.307, 0.7145], ["O", 0.2379, 0.7297, 0.8366], ["O", 0.5754, 0.8476, 0.7953], ["B", 0.9258, 0.2102, 0.4876], ["O", 0.5134, 0.2299, 0.7582], ["N", 0.6748, 0.6782, 0.761], ["B", 0.3828, 0.8058, 0.9369], ["N", 0.687, 0.8215, 0.4848], ["Ga", 0.4836, 0.0635, 0.5841], ["B", 0.916, 0.009, 0.9177], ["Ga", 0.8203, 0.8627, 0.5161], ["Ga", 0.2645, 0.3757, 0.7435], ["N", 0.7889, 0.8407, 0.7904], ["N", 0.118, 0.0868, 0.8168], ["O", 0.8742, 0.1798, 0.6024], ["O", 0.8294, 0.3703, 0.8734], ["O", 0.3061, 0.488, 0.9585], ["B", 0.1535, 0.4401, 0.8119], ["O", 0.275, 0.7615, 0.9291], ["O", 0.3053, 0.6515, 0.5803], ["O", 0.6354, 0.63, 0.6737], ["B", 0.8621, 0.4202, 0.9478], ["N", 0.6265, 0.0994, 0.4632], ["Ga", 0.0938, 0.5658, 0.737], ["O", 0.043, 0.4546, 0.8291], ["B", 0.3909, 0.4011, 0.9569], ["O", 0.932, 0.9644, 0.7664], ["O", 0.7619, 0.0145, 0.6994], ["N", 0.4109, 0.8574, 0.9768], ["O", 0.6224, 0.1659, 0.6865], ["N", 0.972, 0.0978, 0.4759], ["B", 0.6668, 0.0716, 0.7108], ["O", 0.2489, 0.7519, 0.4858], ["O", 0.2598, 0.2187, 0.762], ["O", 0.1715, 0.3582, 0.9032], ["B", 0.7229, 0.3553, 0.8839], ["B", 0.8293, 0.9584, 0.7903], ["O", 0.9505, 0.2157, 0.7483], ["O", 0.4206, 0.0478, 0.778], ["Ga", 0.5304, 0.8272, 0.5034], ["Ga", 0.6477, 0.0716, 0.5215], ["N", 0.948, 0.2253, 0.6726], ["O", 0.1568, 0.6871, 0.7078], ["N", 0.6613, 0.2891, 0.9186], ["B", 0.7251, 0.2493, 0.9555], ["N", 0.4461, 0.4268, 0.562], ["N", 0.0824, 0.2007, 0.9519], ["Ga", 0.034, 0.4664, 0.8884], ["Ga", 0.919, 0.7815, 0.7607], ["O", 0.5496, 0.687, 0.5951], ["B", 0.342, 0.143, 0.8955], ["B", 0.6609, 0.9463, 0.6247], ["O", 0.6685, 0.0704, 0.8704], ["Ga", 0.8587, 0.9107, 0.6741], ["O", 0.8633, 0.7766, 0.7039]]}, "structure_after_r2scan": {"lattice_angstrom": [[11.361, 0.0, 0.0], [0.0, 11.361, 0.0], [0.0, 0.0, 32.679]], "sites_fractional": [["Ge", 0.9674, 0.9971, 0.4361], ["Ge", 0.3066, 0.3046, 0.431], ["Ge", 0.0042, 0.522, 0.439], ["Ge", 0.3003, 0.8026, 0.4394], ["Ge", 0.5062, 0.0052, 0.4331], ["Ge", 0.7144, 0.1987, 0.4381], ["Ge", 0.4595, 0.4613, 0.4261], ["Ge", 0.7479, 0.7935, 0.4362], ["Ge", 0.1224, 0.3775, 0.3954], ["Ge", 0.3757, 0.1328, 0.3909], ["Ge", 0.1306, 0.89, 0.3985], ["Ge", 0.3705, 0.6347, 0.393], ["Ge", 0.6262, 0.3641, 0.3934], ["Ge", 0.8626, 0.1211, 0.388], ["Ge", 0.6217, 0.884, 0.3846], ["Ge", 0.865, 0.635, 0.3956], ["Ge", 0.9994, 0.2515, 0.35], ["Ge", 0.2494, 0.0039, 0.3495], ["Ge", 0.0041, 0.7549, 0.3524], ["Ge", 0.2452, 0.5043, 0.3495], ["Ge", 0.5039, 0.2483, 0.3469], ["Ge", 0.7494, 0.0003, 0.3437], ["Ge", 0.4984, 0.7468, 0.3474], ["Ge", 0.7506, 0.4993, 0.351], ["Ge", 0.125, 0.125, 0.3042], ["Ge", 0.375, 0.375, 0.3042], ["Ge", 0.125, 0.625, 0.3042], ["Ge", 0.375, 0.875, 0.3042], ["Ge", 0.625, 0.125, 0.3042], ["Ge", 0.875, 0.375, 0.3042], ["Ge", 0.625, 0.625, 0.3042], ["Ge", 0.875, 0.875, 0.3042], ["Ge", 0.0, 0.0, 0.2607], ["Ge", 0.25, 0.25, 0.2607], ["Ge", 0.0, 0.5, 0.2607], ["Ge", 0.25, 0.75, 0.2607], ["Ge", 0.5, 0.0, 0.2607], ["Ge", 0.75, 0.25, 0.2607], ["Ge", 0.5, 0.5, 0.2607], ["Ge", 0.75, 0.75, 0.2607], ["Ge", 0.125, 0.375, 0.2173], ["Ge", 0.375, 0.125, 0.2173], ["Ge", 0.125, 0.875, 0.2173], ["Ge", 0.375, 0.625, 0.2173], ["Ge", 0.625, 0.375, 0.2173], ["Ge", 0.875, 0.125, 0.2173], ["Ge", 0.625, 0.875, 0.2173], ["Ge", 0.875, 0.625, 0.2173], ["Ge", 0.0, 0.25, 0.1738], ["Ge", 0.25, 0.0, 0.1738], ["Ge", 0.0, 0.75, 0.1738], ["Ge", 0.25, 0.5, 0.1738], ["Ge", 0.5, 0.25, 0.1738], ["Ge", 0.75, 0.0, 0.1738], ["Ge", 0.5, 0.75, 0.1738], ["Ge", 0.75, 0.5, 0.1738], ["Ge", 0.125, 0.125, 0.1304], ["Ge", 0.375, 0.375, 0.1304], ["Ge", 0.125, 0.625, 0.1304], ["Ge", 0.375, 0.875, 0.1304], ["Ge", 0.625, 0.125, 0.1304], ["Ge", 0.875, 0.375, 0.1304], ["Ge", 0.625, 0.625, 0.1304], ["Ge", 0.875, 0.875, 0.1304], ["Ge", 0.0058, 0.9927, 0.0851], ["Ge", 0.2443, 0.249, 0.0829], ["Ge", 0.9935, 0.4993, 0.0855], ["Ge", 0.253, 0.7454, 0.0912], ["Ge", 0.5027, 0.9993, 0.0883], ["Ge", 0.7589, 0.2473, 0.0855], ["Ge", 0.5036, 0.4947, 0.0874], ["Ge", 0.7551, 0.7519, 0.0853], ["Ge", 0.1064, 0.3722, 0.0379], ["Ge", 0.3729, 0.1081, 0.0431], ["Ge", 0.1311, 0.8543, 0.0452], ["Ge", 0.3694, 0.6188, 0.0483], ["Ge", 0.6398, 0.3838, 0.0431], ["Ge", 0.8835, 0.1187, 0.0408], ["Ge", 0.6302, 0.883, 0.0433], ["Ge", 0.8728, 0.6255, 0.0388], ["Ge", 0.968, 0.2534, 0.9896], ["Ge", 0.2806, 0.947, 0.002], ["Ge", 0.0528, 0.6975, 0.9994], ["Ge", 0.2146, 0.5337, 0.0043], ["Ge", 0.5181, 0.2343, 0.0103], ["Ge", 0.7433, 0.0161, 0.9954], ["Ge", 0.4944, 0.7529, 0.0083], ["Ge", 0.6964, 0.5533, 0.9938], ["O", 0.2139, 0.186, 0.54], ["O", 0.3459, 0.7309, 0.7727], ["N", 0.3461, 0.5391, 0.8575], ["B", 0.1112, 0.7851, 0.8253], ["O", 0.5209, 0.9428, 0.5405], ["Ga", 0.7595, 0.6117, 0.8997], ["N", 0.1621, 0.1752, 0.6465], ["Ga", 0.0007, 0.4067, 0.5345], ["O", 0.8087, 0.5004, 0.7053], ["N", 0.194, 0.4923, 0.7784], ["O", 0.5351, 0.1696, 0.5504], ["Ga", 0.2527, 0.0703, 0.7209], ["N", 0.8106, 0.9568, 0.9476], ["B", 0.1568, 0.6635, 0.4859], ["O", 0.9763, 0.2503, 0.5224], ["N", 0.1611, 0.8146, 0.5808], ["O", 0.5394, 0.0267, 0.7444], ["Ga", 0.4348, 0.5702, 0.5672], ["O", 0.0899, 0.812, 0.7851], ["O", 0.6847, 0.5579, 0.4963], ["B", 0.667, 0.7824, 0.785], ["B", 0.7354, 0.4098, 0.7078], ["Ga", 0.3047, 0.3716, 0.8728], ["Ga", 0.0769, 0.0921, 0.524], ["Ga", 0.2511, 0.1573, 0.8145], ["Ga", 0.0309, 0.7019, 0.5638], ["O", 0.7745, 0.9994, 0.5426], ["O", 0.4565, 0.509, 0.6571], ["Ga", 0.8207, 0.5846, 0.5232], ["B", 0.275, 0.7611, 0.5869], ["Ga", 0.1784, 0.5261, 0.6009], ["O", 0.6731, 0.4019, 0.5759], ["O", 0.3017, 0.9201, 0.738], ["Ga", 0.4284, 0.8859, 0.7738], ["B", 0.139, 0.2388, 0.9192], ["O", 0.4118, 0.3405, 0.991], ["B", 0.5695, 0.7547, 0.9067], ["Ga", 0.8903, 0.5396, 0.8134], ["B", 0.7571, 0.8532, 0.9279], ["N", 0.8146, 0.3008, 0.9676], ["B", 0.7547, 0.0421, 0.855], ["O", 0.7602, 0.0419, 0.8126], ["B", 0.5357, 0.3487, 0.9058], ["O", 0.3417, 0.0875, 0.6753], ["O", 0.609, 0.4231, 0.7], ["B", 0.6451, 0.569, 0.7907], ["O", 0.039, 0.5955, 0.6043], ["Ga", 0.539, 0.3144, 0.5795], ["Ga", 0.2112, 0.7848, 0.744], ["O", 0.9001, 0.5909, 0.8699], ["O", 0.1037, 0.5975, 0.9006], ["O", 0.5582, 0.8411, 0.6324], ["O", 0.529, 0.5483, 0.8007], ["O", 0.0934, 0.0388, 0.7187], ["O", 0.6368, 0.8411, 0.9273], ["O", 0.1033, 0.6283, 0.5195], ["N", 0.8813, 0.7281, 0.5408], ["N", 0.8646, 0.025, 0.8764], ["N", 0.3032, 0.2715, 0.4841], ["B", 0.2484, 0.1657, 0.4991], ["N", 0.2535, 0.4458, 0.6414], ["B", 0.3567, 0.4424, 0.666], ["O", 0.9625, 0.4273, 0.9406], ["Ga", 0.0299, 0.1022, 0.6698], ["N", 0.6121, 0.6589, 0.8835], ["O", 0.1269, 0.6185, 0.4473], ["N", 0.2032, 0.1305, 0.9095], ["O", 0.864, 0.4619, 0.5605], ["O", 0.4493, 0.7732, 0.9076], ["Ga", 0.1613, 0.3287, 0.6638], ["O", 0.4973, 0.6533, 0.5154], ["O", 0.2061, 0.0654, 0.4831], ["Ga", 0.5034, 0.2901, 0.7118], ["O", 0.8808, 0.8715, 0.4539], ["B", 0.876, 0.2463, 0.715], ["Ga", 0.0227, 0.0094, 0.8575], ["Ga", 0.0177, 0.0895, 0.7673], ["N", 0.5842, 0.0488, 0.6225], ["O", 0.3181, 0.0874, 0.6026], ["O", 0.4156, 0.0866, 0.9198], ["O", 0.7325, 0.508, 0.8099], ["N", 0.5776, 0.6469, 0.9797], ["B", 0.4864, 0.772, 0.6094], ["B", 0.2779, 0.1167, 0.6408], ["Ga", 0.7445, 0.6464, 0.7118], ["N", 0.4293, 0.8826, 0.4588], ["O", 0.1489, 0.4186, 0.5555], ["O", 0.1046, 0.3998, 0.7121], ["B", 0.48, 0.1099, 0.7696], ["O", 0.8058, 0.2489, 0.4791], ["O", 0.95, 0.9722, 0.6489], ["Ga", 0.3053, 0.6024, 0.8036], ["N", 0.0223, 0.9958, 0.5674], ["O", 0.1665, 0.0027, 0.9725], ["B", 0.8603, 0.2487, 0.6346], ["B", 0.5715, 0.1521, 0.6455], ["O", 0.5857, 0.3974, 0.8697], ["O", 0.3478, 0.1987, 0.8612], ["N", 0.4195, 0.3675, 0.9169], ["O", 0.0384, 0.8287, 0.8565], ["N", 0.3603, 0.363, 0.7013], ["Ga", 0.2869, 0.3414, 0.5383], ["O", 0.3736, 0.8206, 0.5999], ["O", 0.5312, 0.2577, 0.633], ["O", 0.7524, 0.9111, 0.6234], ["Ga", 0.9915, 0.7236, 0.9003], ["B", 0.5604, 0.525, 0.6775], ["B", 0.1018, 0.915, 0.5777], ["Ga", 0.5734, 0.107, 0.9171], ["Ga", 0.252, 0.6485, 0.8882], ["O", 0.8304, 0.3641, 0.6245], ["N", 0.6399, 0.1419, 0.9736], ["Ga", 0.5151, 0.5535, 0.8568], ["N", 0.7619, 0.509, 0.9454], ["O", 0.9381, 0.4866, 0.4873], ["O", 0.5006, 0.4797, 0.4776], ["B", 0.7849, 0.4037, 0.588], ["O", 0.0237, 0.0007, 0.919], ["O", 0.2118, 0.333, 0.8252], ["O", 0.0103, 0.7623, 0.9544], ["O", 0.8244, 0.7683, 0.9095], ["B", 0.5671, 0.5657, 0.4963], ["N", 0.9487, 0.6141, 0.7671], ["B", 0.1201, 0.0724, 0.9411], ["Ga", 0.8694, 0.016, 0.5955], ["O", 0.7647, 0.3004, 0.7194], ["O", 0.203, 0.7144, 0.8361], ["O", 0.5634, 0.8345, 0.7957], ["B", 0.9091, 0.1971, 0.4917], ["O", 0.4934, 0.2259, 0.7639], ["N", 0.6718, 0.6672, 0.7637], ["B", 0.3657, 0.7987, 0.9367], ["N", 0.6784, 0.8146, 0.4847], ["Ga", 0.4605, 0.0462, 0.5834], ["B", 0.8981, 0.0022, 0.9175], ["Ga", 0.8083, 0.8556, 0.5181], ["Ga", 0.2459, 0.3619, 0.7422], ["N", 0.7804, 0.8295, 0.7937], ["N", 0.1073, 0.0764, 0.816], ["O", 0.844, 0.1709, 0.6034], ["O", 0.8086, 0.3659, 0.8745], ["O", 0.2927, 0.487, 0.9587], ["B", 0.1409, 0.4224, 0.8115], ["O", 0.2561, 0.7627, 0.9272], ["O", 0.2864, 0.6415, 0.5789], ["O", 0.6176, 0.6262, 0.6775], ["B", 0.8452, 0.4142, 0.9477], ["N", 0.6164, 0.09, 0.4637], ["Ga", 0.0781, 0.5543, 0.7364], ["O", 0.033, 0.443, 0.8305], ["B", 0.3755, 0.3977, 0.9566], ["O", 0.9084, 0.9654, 0.7664], ["O", 0.705, 0.9797, 0.7038], ["N", 0.3929, 0.8494, 0.9769], ["O", 0.5884, 0.1525, 0.6893], ["N", 0.963, 0.0882, 0.4804], ["B", 0.6163, 0.0497, 0.7123], ["O", 0.2471, 0.745, 0.4863], ["O", 0.2445, 0.2008, 0.7577], ["O", 0.156, 0.3494, 0.9024], ["B", 0.7014, 0.349, 0.8838], ["B", 0.8109, 0.9514, 0.7916], ["O", 0.9336, 0.2159, 0.7497], ["O", 0.4024, 0.0517, 0.7954], ["Ga", 0.5216, 0.816, 0.5031], ["Ga", 0.6307, 0.0626, 0.5225], ["N", 0.9128, 0.2195, 0.6739], ["O", 0.1473, 0.6796, 0.7108], ["N", 0.6415, 0.2836, 0.9193], ["B", 0.7071, 0.2458, 0.9562], ["N", 0.4158, 0.4112, 0.5624], ["N", 0.063, 0.195, 0.9509], ["Ga", 0.0232, 0.4592, 0.89], ["Ga", 0.914, 0.7773, 0.7627], ["O", 0.5261, 0.6692, 0.5957], ["B", 0.3255, 0.1337, 0.8974], ["B", 0.6315, 0.9342, 0.6268], ["O", 0.6479, 0.0585, 0.8727], ["Ga", 0.8256, 0.9057, 0.676], ["O", 0.8502, 0.7722, 0.7059]]}, "definitions": "The barrier for holes is the channel's valence edge less the insulator's, and that for electrons is the insulator's conduction edge less the channel's. By our own rule, the glass's valence edge passes over one filled level for every 20 anions, which in oxides usually puts it 0.2 to 0.7 eV under the highest, and with nitrogen can put it further. Its conduction edge passes over up to as many empty levels that are spread over fewer than ten atoms.", "run_times": ["r²SCAN and HSE06 on the channel's crystal in our DFT code (8 atoms): 44 s on 16 vCPUs (Intel Xeon).", "melt, quench and vibrations of the glass with PET-MAD, 6 runs (134 atoms): 4,200 to 6,665 s each on 4 vCPUs (AMD EPYC).", "r²SCAN relaxation of the glass in our DFT code, 6 runs (134 atoms): 223 to 1,014 s each on 16 vCPUs (AMD EPYC, Intel Xeon).", "levels of the glass in our DFT code, once with HSE06 and twice with dielectric-dependent PBE0, 6 runs (134 atoms): 351 to 719 s each on 16 vCPUs (AMD EPYC, Intel Xeon).", "melt and quench of the insulator on the channel with PET-MAD, 10 runs (268 atoms): 950 to 1,632 s each on 16 vCPUs (AMD EPYC, Intel Xeon).", "r²SCAN relaxation of the stack in our DFT code, 10 runs (268 atoms): 263 to 537 s each on 16 vCPUs (AMD EPYC, Intel Xeon)."]}